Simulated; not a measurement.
{"material": "amorphous Al₀.₆P₀.₄O₁.₉ on GaN", "family": "amorphous insulators on GaN and silicon carbide", "design": {"channel": "GaN", "host": "Al", "guest": "P", "share": 0.4, "nitrogen": 0}, "what": "one cell of amorphous Al₀.₆P₀.₄O₁.₉", "formula": "Al24O76P16", "method": "Quenched from the melt with the learned potential PET-MAD, which also gave the vibrations, and relaxed with its cell in r²SCAN (our DFT code). The gap with vibrations is from one snapshot, so its difference from the gap at rest is noisy. A gap is at Γ. It passes over one filled level for every 20 anions, and up to as many empty ones that are spread over fewer than ten atoms. The optical permittivity is from r²SCAN in VASP.", "check_against_measurements": {"summary": "Barriers for holes were compared with 18 photoemission values from three groups, mostly of simple oxides on GaN. A change of insulator within one group's values was 0.63 eV off, against 1.03 eV for predicting no change, but among the metal oxides alone it was hardly better than predicting no change. Barriers for electrons failed the same check (1.6 eV off, no better than no change), and oxynitrides, the interface's own dipole and the other properties are unchecked.", "properties": {"barrier for holes": {"bar": "missed, with an error in a change of 0.63 eV, where 0.5 was allowed and predicting no change gives 1.03", "least_change_taken_as_resolved": "0.65 eV"}}, "failed": {"barrier for electrons": "an error in a change of 1.63 eV, against a bar of 0.50 and 1.60 for predicting no change"}}, "known_limit": "Against 12 measured cases on GaN and SiC, ten of this method's conduction edges were within about 0.8 eV, as often high as low. MgO's was about 3 eV too low, and that of an oxide of Al and Ti 1.5 eV too high. So a change in the barrier for electrons between insulators was no better than predicting none.", "caveats": ["By our own rule, a cell is partly crystallised if its cations' strongest Bragg peak is over half a perfect crystal's. Glassy ones have 0.15 to 0.4 of it, and some lie between.", "The hybrid's gaps of these glasses can miss those of real films by about 2 eV either way. Silica's is 9.9 eV against a measured 8.9 (Afanas'ev and Stesmans, 2000), and MgO's barriers on GaN are 2.3 eV for holes and 0.1 for electrons, against a measured 1.2 and 2.8 (Supardan and colleagues, 2019)."], "quench_ps": 13.8, "partly_crystallised": false, "density_g_cm3": 2.327, "optical_permittivity_zz": 2.197, "gap_ev": {"r2scan": 4.86, "hse06": 5.947, "dielectric_dependent_pbe0": 8.798, "dielectric_dependent_pbe0_with_vibrations": 8.539}, "cations": {"Al": {"anions_around": 4.042, "median_bond_angstrom": 1.77}, "P": {"anions_around": 4.0, "median_bond_angstrom": 1.526}}, "largest_force_left_ev_angstrom": 0.053, "structure_from_learned_potential": {"lattice_angstrom": [[11.93, 0.0, 0.0], [0.0, 11.93, 0.0], [0.0, 0.0, 11.93]], "sites_fractional": [["O", 0.2312, 0.1747, 0.2491], ["O", 0.293, 0.7479, 0.5259], ["O", 0.4255, 0.4986, 0.5545], ["O", 0.0232, 0.7782, 0.2249], ["O", 0.7338, 0.4522, 0.2836], ["O", 0.9217, 0.4226, 0.2127], ["O", 0.0323, 0.7014, 0.984], ["P", 0.9637, 0.77, 0.8987], ["O", 0.5024, 0.4856, 0.284], ["O", 0.0525, 0.1765, 0.1392], ["O", 0.7786, 0.2597, 0.8297], ["O", 0.6226, 0.4654, 0.4865], ["O", 0.8643, 0.4558, 0.899], ["O", 0.1866, 0.2094, 0.8269], ["Al", 0.3787, 0.3557, 0.5462], ["O", 0.4138, 0.6301, 0.1637], ["P", 0.5426, 0.5544, 0.8036], ["Al", 0.0333, 0.9856, 0.5899], ["O", 0.9291, 0.2117, 0.5246], ["O", 0.034, 0.7915, 0.7937], ["O", 0.4844, 0.8562, 0.8092], ["P", 0.0548, 0.1977, 0.494], ["P", 0.237, 0.8534, 0.499], ["Al", 0.7884, 0.579, 0.9215], ["P", 0.545, 0.5388, 0.5565], ["O", 0.0222, 0.0533, 0.713], ["Al", 0.2756, 0.2235, 0.9452], ["O", 0.8153, 0.0293, 0.4], ["O", 0.6435, 0.5849, 0.8747], ["Al", 0.212, 0.306, 0.3258], ["Al", 0.8677, 0.5159, 0.5628], ["Al", 0.9168, 0.4256, 0.0496], ["O", 0.9017, 0.8393, 0.3756], ["O", 0.8994, 0.2762, 0.0434], ["O", 0.3899, 0.7437, 0.9581], ["O", 0.5069, 0.0916, 0.4569], ["Al", 0.8374, 0.9333, 0.0529], ["O", 0.1283, 0.2319, 0.5918], ["O", 0.4892, 0.4529, 0.0795], ["O", 0.5859, 0.241, 0.7556], ["P", 0.069, 0.4801, 0.714], ["O", 0.085, 0.5617, 0.8122], ["Al", 0.6583, 0.0034, 0.897], ["O", 0.8059, 0.4312, 0.6611], ["O", 0.5786, 0.2659, 0.3553], ["Al", 0.4413, 0.2086, 0.7436], ["O", 0.9341, 0.881, 0.9551], ["O", 0.14, 0.9934, 0.1882], ["O", 0.8752, 0.0722, 0.0878], ["P", 0.6555, 0.2491, 0.8626], ["Al", 0.1543, 0.8538, 0.2433], ["Al", 0.6038, 0.4096, 0.352], ["Al", 0.8608, 0.3708, 0.7768], ["O", 0.8022, 0.642, 0.5432], ["O", 0.297, 0.3583, 0.0034], ["O", 0.689, 0.1846, 0.511], ["O", 0.3057, 0.3249, 0.4312], ["P", 0.569, 0.2025, 0.4687], ["O", 0.1451, 0.8816, 0.6043], ["O", 0.2043, 0.4072, 0.2247], ["Al", 0.1642, 0.8576, 0.7581], ["P", 0.8554, 0.3935, 0.3165], ["O", 0.8338, 0.8589, 0.1784], ["O", 0.232, 0.5806, 0.0276], ["O", 0.4614, 0.4705, 0.8492], ["O", 0.9019, 0.9229, 0.5608], ["Al", 0.6944, 0.7303, 0.5574], ["Al", 0.3124, 0.6945, 0.0814], ["O", 0.6098, 0.3398, 0.9406], ["O", 0.3428, 0.3014, 0.6798], ["O", 0.8557, 0.7021, 0.873], ["O", 0.7089, 0.9171, 0.9921], ["O", 0.3096, 0.9607, 0.4982], ["P", 0.5743, 0.8776, 0.7077], ["O", 0.0707, 0.0707, 0.4743], ["Al", 0.8161, 0.1729, 0.4413], ["O", 0.1876, 0.968, 0.8447], ["P", 0.8299, 0.9158, 0.4566], ["O", 0.618, 0.6042, 0.1576], ["O", 0.0805, 0.2667, 0.3901], ["P", 0.3979, 0.7578, 0.8338], ["O", 0.2887, 0.7709, 0.7737], ["O", 0.6364, 0.9778, 0.757], ["O", 0.1855, 0.439, 0.6816], ["O", 0.0102, 0.3696, 0.7541], ["O", 0.5635, 0.6608, 0.5286], ["P", 0.9012, 0.7844, 0.2558], ["O", 0.5142, 0.8991, 0.5998], ["O", 0.0627, 0.4559, 0.0292], ["Al", 0.4282, 0.0165, 0.56], ["O", 0.4142, 0.0817, 0.6857], ["P", 0.1704, 0.1126, 0.1583], ["O", 0.1649, 0.8583, 0.3915], ["O", 0.8897, 0.4481, 0.425], ["O", 0.6457, 0.1392, 0.9317], ["O", 0.0065, 0.5362, 0.6188], ["O", 0.5878, 0.522, 0.6853], ["Al", 0.1969, 0.2924, 0.7031], ["Al", 0.206, 0.441, 0.089], ["P", 0.5042, 0.5425, 0.1686], ["Al", 0.4559, 0.3675, 0.9605], ["O", 0.6538, 0.7794, 0.6956], ["Al", 0.0998, 0.0814, 0.8294], ["O", 0.7197, 0.8562, 0.4793], ["O", 0.8256, 0.2695, 0.3281], ["O", 0.8184, 0.5494, 0.0663], ["O", 0.4132, 0.2318, 0.8923], ["O", 0.8407, 0.6722, 0.2669], ["O", 0.0084, 0.128, 0.9383], ["P", 0.9557, 0.1628, 0.0474], ["Al", 0.7562, 0.5769, 0.194], ["O", 0.2468, 0.791, 0.158], ["O", 0.2319, 0.1236, 0.0454], ["Al", 0.1026, 0.578, 0.9549], ["O", 0.5071, 0.2784, 0.5505], ["O", 0.4647, 0.6587, 0.7764]]}, "structure_after_r2scan": {"lattice_angstrom": [[11.864, -0.303, 0.03], [-0.303, 12.055, 0.032], [0.03, 0.032, 11.781]], "sites_fractional": [["O", 0.2281, 0.173, 0.2526], ["O", 0.2765, 0.7473, 0.5349], ["O", 0.4273, 0.4933, 0.5544], ["O", 0.0204, 0.7796, 0.2173], ["O", 0.736, 0.4511, 0.284], ["O", 0.9257, 0.4229, 0.2129], ["O", 0.0371, 0.6992, 0.9856], ["P", 0.9685, 0.7675, 0.9021], ["O", 0.5019, 0.4779, 0.2833], ["O", 0.0476, 0.1692, 0.1457], ["O", 0.7759, 0.2619, 0.8298], ["O", 0.6243, 0.463, 0.4873], ["O", 0.8648, 0.4553, 0.9019], ["O", 0.1798, 0.2123, 0.8292], ["Al", 0.3782, 0.3505, 0.5452], ["O", 0.4146, 0.6266, 0.1718], ["P", 0.543, 0.5569, 0.8044], ["Al", 0.0295, 0.9844, 0.5937], ["O", 0.9261, 0.2088, 0.5296], ["O", 0.0387, 0.7901, 0.7947], ["O", 0.4978, 0.8557, 0.8108], ["P", 0.0512, 0.1973, 0.4965], ["P", 0.2291, 0.852, 0.5014], ["Al", 0.7894, 0.5745, 0.9249], ["P", 0.5478, 0.5374, 0.5535], ["O", 0.0127, 0.051, 0.7168], ["Al", 0.2711, 0.2253, 0.9465], ["O", 0.8107, 0.0335, 0.4004], ["O", 0.6443, 0.5851, 0.8781], ["Al", 0.2101, 0.3044, 0.3237], ["Al", 0.8737, 0.5226, 0.5623], ["Al", 0.9166, 0.4231, 0.0519], ["O", 0.9041, 0.8565, 0.3628], ["O", 0.9003, 0.272, 0.0476], ["O", 0.3987, 0.748, 0.9664], ["O", 0.5037, 0.089, 0.4548], ["Al", 0.8361, 0.9288, 0.0451], ["O", 0.1256, 0.2344, 0.5942], ["O", 0.4903, 0.4607, 0.0744], ["O", 0.5819, 0.2474, 0.7542], ["P", 0.0769, 0.4845, 0.7113], ["O", 0.0965, 0.5659, 0.8097], ["Al", 0.6616, 0.0065, 0.8859], ["O", 0.8092, 0.4373, 0.6622], ["O", 0.5786, 0.2639, 0.3526], ["Al", 0.4367, 0.2067, 0.7439], ["O", 0.9423, 0.8769, 0.959], ["O", 0.1374, 0.9898, 0.1895], ["O", 0.8667, 0.0672, 0.0895], ["P", 0.6513, 0.2497, 0.8628], ["Al", 0.1542, 0.8522, 0.243], ["Al", 0.6035, 0.4068, 0.3515], ["Al", 0.862, 0.3745, 0.7768], ["O", 0.8094, 0.6454, 0.544], ["O", 0.2957, 0.3598, 0.0022], ["O", 0.685, 0.1869, 0.5137], ["O", 0.3064, 0.3217, 0.4279], ["P", 0.5662, 0.2012, 0.4676], ["O", 0.1419, 0.8868, 0.6076], ["O", 0.2032, 0.4047, 0.2226], ["Al", 0.1703, 0.8607, 0.7611], ["P", 0.8566, 0.396, 0.3177], ["O", 0.8271, 0.8461, 0.167], ["O", 0.2355, 0.5829, 0.0298], ["O", 0.4624, 0.4656, 0.8439], ["O", 0.8969, 0.921, 0.5574], ["Al", 0.7006, 0.7281, 0.5511], ["Al", 0.3174, 0.6951, 0.0901], ["O", 0.6095, 0.3366, 0.9452], ["O", 0.3399, 0.2969, 0.6804], ["O", 0.858, 0.699, 0.8765], ["O", 0.7116, 0.9159, 0.9748], ["O", 0.3098, 0.956, 0.4947], ["P", 0.581, 0.8782, 0.7003], ["O", 0.0667, 0.0725, 0.4773], ["Al", 0.8121, 0.1744, 0.4437], ["O", 0.1866, 0.9749, 0.8438], ["P", 0.8283, 0.919, 0.4497], ["O", 0.62, 0.6082, 0.1639], ["O", 0.0768, 0.2659, 0.3903], ["P", 0.405, 0.7602, 0.8402], ["O", 0.2953, 0.7787, 0.7824], ["O", 0.6482, 0.9809, 0.7426], ["O", 0.1919, 0.442, 0.6794], ["O", 0.0124, 0.375, 0.7541], ["O", 0.5685, 0.6568, 0.5166], ["P", 0.8989, 0.786, 0.2509], ["O", 0.5115, 0.8972, 0.5974], ["O", 0.0634, 0.4557, 0.0264], ["Al", 0.4276, 0.0125, 0.562], ["O", 0.4139, 0.0781, 0.6879], ["P", 0.1657, 0.1101, 0.1611], ["O", 0.1571, 0.8546, 0.3931], ["O", 0.8935, 0.453, 0.4254], ["O", 0.6359, 0.1363, 0.9261], ["O", 0.0167, 0.5392, 0.6147], ["O", 0.5904, 0.5333, 0.6839], ["Al", 0.1935, 0.297, 0.7063], ["Al", 0.2062, 0.4417, 0.0862], ["P", 0.5047, 0.5429, 0.1708], ["Al", 0.4563, 0.3675, 0.9602], ["O", 0.6559, 0.7815, 0.6864], ["Al", 0.0948, 0.0804, 0.8313], ["O", 0.7187, 0.8502, 0.4656], ["O", 0.824, 0.2729, 0.332], ["O", 0.8194, 0.5459, 0.0706], ["O", 0.4092, 0.2324, 0.8935], ["O", 0.8391, 0.6735, 0.2762], ["O", 0.0041, 0.1262, 0.9412], ["P", 0.9511, 0.1597, 0.0512], ["Al", 0.7568, 0.5779, 0.1973], ["O", 0.2525, 0.7912, 0.1645], ["O", 0.2263, 0.1246, 0.0466], ["Al", 0.1063, 0.5799, 0.955], ["O", 0.5031, 0.2744, 0.5484], ["O", 0.4637, 0.6582, 0.7844]]}, "run_times": ["r²SCAN and HSE06 on the channel's crystal in our DFT code (4 atoms): 11 s on 16 vCPUs (Intel Xeon).", "melt, quench and vibrations of the glass with PET-MAD, 6 runs (116 atoms): 2,844 to 3,034 s each on 4 vCPUs (AMD EPYC).", "r²SCAN relaxation of the glass in our DFT code, with no result: 338 s on 16 vCPUs (AMD EPYC).", "r²SCAN relaxation of the glass in our DFT code, 5 runs (116 atoms): 113 to 223 s each on 16 vCPUs (AMD EPYC).", "levels of the glass in our DFT code, once with HSE06 and twice with dielectric-dependent PBE0, 5 runs (116 atoms): 289 to 526 s each on 16 vCPUs (AMD EPYC, Intel Xeon).", "melt and quench of the insulator on the channel with PET-MAD, 10 runs (299 atoms): 737 to 2,264 s each on 16 vCPUs (AMD EPYC, Intel Xeon).", "r²SCAN relaxation of the stack in our DFT code, 10 runs (389 atoms): 384 to 886 s each on 16 vCPUs (AMD EPYC, Intel Xeon)."]}